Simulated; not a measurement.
{"formula": "Ti3Pd6Sn", "space_group": "P-1", "property": "Mössbauer parameters", "of": {"nucleus": "119Sn"}, "method": {"name": "r²SCAN", "program": "dft", "known_error": "In our tests its isomer shifts missed 27 measured ones by 0.12 mm/s on average, and its splittings were typically a quarter off, and too large for tin(II)."}, "notes": ["The parameters are for atoms at rest. Velocities are for the γ ray of 23.87 keV. The splitting has the sign of eQVzz, for the excited level's tabulated quadrupole moment Q of −132 mb (Stone, IAEA, INDC(NDS)-0833, 2021).", "The hyperfine field rests on the calculated magnetic order, leaves out its orbital and dipolar parts, and isn't given as a value. At Sb in Pd₂MnSb it was 15% too large (Phys. Rev. C 13, OSTI 7362589).", "The isomer shift is against CaSnO₃ or SnO₂, from the density at the nucleus by a straight line that is fitted to the measured shifts of 27 sites. How well it ranks similar crystals hasn't been tested.", "Spin–orbit coupling is left out, which can move the gradients at and beside Sn. In our tests it moved some heavy elements' by next to nothing, and Bi's in Bi₂Se₃ by over half.", "The gradients are those of the magnetic state, whose order, uneven filling of the orbitals or slight distortion can give a site a gradient or an asymmetry that the structure's symmetry forbids.", "The remaining notes are on the crystal's structure and ground state.", "r²SCAN can give a metal moments that are too large, or that the real one lacks, and can choose the wrong order."], "caution": "The crystal's structure or ground state is in some doubt; see the notes after the results.", "structure": {"cell": {"a": 4.805, "b": 7.45, "c": 9.798, "alpha": 108.66, "beta": 101.71, "gamma": 100.45}, "sites": [["Ti", "2i", 0.0547, 0.3616, 0.3073], ["Ti", "2i", 0.2803, 0.7675, 0.5069], ["Ti", "2i", 0.3651, 0.4761, 0.1087], ["Pd", "2i", 0.0508, 0.3576, 0.7958], ["Pd", "2i", 0.1394, 0.0581, 0.4015], ["Pd", "2i", 0.2244, 0.7448, 0.9923], ["Pd", "2i", 0.3457, 0.4532, 0.5973], ["Pd", "2i", 0.4343, 0.1608, 0.201], ["Pd", "2i", 0.4671, 0.1525, 0.6916], ["Sn", "2i", 0.1717, 0.0629, 0.8895]], "relaxed_in": "r²SCAN", "starting_structure": "a calculated one from the Alexandria database"}, "values": {"sites": {"Sn": {"isomer_shift_mm_per_s": 1.56, "quadrupole_splitting_mm_per_s": 0.92, "Vzz_1e21_V_per_m2": -10.2, "asymmetry": 0.77, "Vzz_axis": "towards a neighbouring Ti", "contact_hyperfine_field_T": null}}}, "ground_state": {"method": "r²SCAN", "program": "dft", "energy_above_hull_meV_per_atom": 77, "magnetic_order": "antiferromagnetic", "kind_of_order_is_decided_in_this_method": false}, "notes_on_the_results": {"notes": ["At Sn the calculation gives a contact hyperfine field of size 4.2 T.", "By Löwdin's projections, Sn's valence shell holds 1.39 s and 2.97 p electrons, of which the p orbital along the axis of Vzz holds 1.08 electrons, and the two across it 0.94 each on average. These counts move charge from anions to cations, so they compare only between sites with like neighbours, and to about 0.03 electron. In our tests an imbalance of under 0.2 electron followed the gradient poorly. In a few test crystals an s electron was worth about +3.6 mm/s of shift, and a p electron −0.4.", "The remaining notes are on the crystal's structure and ground state.", "The magnetic order is undecided, since the lowest states are too close to rank with confidence."]}, "run_times": {"this_property": ["r²SCAN single point with electric field gradients (40 atoms, 196 k-points, spin-polarised): 6.4 min on 32 vCPUs (Intel Xeon).", "r²SCAN single point with electric field gradients (40 atoms, 96 k-points, spin-polarised): 5.5 min on 16 vCPUs (Intel Xeon).", "r²SCAN single point (40 atoms, 180 k-points, spin-polarised): 32 min on 16 vCPUs (Intel Xeon).", "Together these used 13 vCPU-hours."]}}